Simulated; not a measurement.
{"series": "SiH2(CH3)2* → SiH2CH3* + CH3*, on the clean faces of conductors", "what_changes": "the face", "about": "These values are gathered from the members' own records, and the series may have further members that aren't given here. A pair of members is compared in the methods that have both. The methods disagree on it if two put it in opposite orders, each by more than any stated margin, and it's otherwise too close to tell if one is within that margin. Signs are counted likewise. A percentage is null where the mean size is within the margin. Agreement between methods doesn't show that they're right.", "quantities": [{"quantity": "the reaction's energy, in eV", "methods_and_checks": ["Plane-wave PAW DFT. rev-vdW-DF2 made the structures and vibrations, from starts that learned potentials proposed, and r²SCAN+rVV10, optB88-vdW and RPBE are single points on those structures. optB88-vdW is close kin to rev-vdW-DF2, so their agreement shows little, and RPBE has no dispersion, so it binds large fragments too weakly. A star marks what is adsorbed. Each fragment is alone in its cell on a clean face, where a film that grows is crowded and rough. Energies are electronic, with no zero-point energy unless they say so. Against 9 binding energies of H, O and small molecules on Ru, Rh and Ir, derived from measurements, the mean absolute error was 0.33 eV (29% of the mean size) in rev-vdW-DF2, 0.49 (43%) in r²SCAN+rVV10, 0.33 (29%) in optB88-vdW and 0.29 (25%) in RPBE. In rev-vdW-DF2, all of them were too strong. RPBE's error is mostly that of NH₃ and two alkanes, which it binds too weakly or not at all. In rev-vdW-DF2, 7 differences between them of over 0.2 eV (0.61 on average) were 25% off, and 100% had the right sign. So rev-vdW-DF2 missed our pass mark (0.2 eV and 25%, with differences under 50% off and 85% right in sign). Trends between faces are barely tested. No measured case had a halogen, a precursor or a large ligand, or was on Mo or a compound."], "members": [{"member": "Co(0001)", "note": "SiH2(CH3)2* is taken as it lands from the gas, with no full bond from its Si to the slab. A form with one may be much lower, and may be the one in which it lands on another face.", "rev-vdW-DF2": -1.55, "r²SCAN+rVV10": -1.52, "optB88-vdW": -1.19, "RPBE": -0.71}, {"member": "Cu(111)", "rev-vdW-DF2": 0.49, "r²SCAN+rVV10": 0.31, "optB88-vdW": 0.57, "RPBE": 0.65}, {"member": "Mo(110)", "rev-vdW-DF2": -0.56, "r²SCAN+rVV10": -0.61, "optB88-vdW": -0.48, "RPBE": -0.47}, {"member": "Ni(111)", "note": "SiH2(CH3)2* is taken as it lands from the gas, with no full bond from its Si to the slab. A form with one may be much lower, and may be the one in which it lands on another face.", "rev-vdW-DF2": -1.48, "r²SCAN+rVV10": -1.7, "optB88-vdW": -1.14, "RPBE": -0.71}, {"member": "W(110)", "rev-vdW-DF2": -0.63, "r²SCAN+rVV10": -0.76, "optB88-vdW": -0.52, "RPBE": -0.55}], "agreement": {"all methods but RPBE": {"on_each_member's_sign": {"agree": 5, "disagree": 0}, "on_each_pair's_order": {"agree": 8, "disagree": 1, "too_close_to_tell": 1}}, "all methods": {"on_each_member's_sign": {"agree": 5, "disagree": 0}, "on_each_pair's_order": {"agree": 8, "disagree": 1, "too_close_to_tell": 1}}, "r²SCAN+rVV10 against rev-vdW-DF2": {"on_each_member's_sign": {"agree": 5, "disagree": 0}, "on_each_pair's_order": {"agree": 9, "disagree": 1}, "mean_difference": -0.11, "mean_absolute_difference_as_percent_of_the_mean_size": 13.0, "mean_absolute_difference_in_changes_between_members_as_percent_of_their_mean_size": 12.6}, "optB88-vdW against rev-vdW-DF2": {"on_each_member's_sign": {"agree": 5, "disagree": 0}, "on_each_pair's_order": {"agree": 8, "disagree": 0, "too_close_to_tell": 2}, "mean_difference": 0.194, "mean_absolute_difference_as_percent_of_the_mean_size": 20.6, "mean_absolute_difference_in_changes_between_members_as_percent_of_their_mean_size": 16.4}, "RPBE against rev-vdW-DF2": {"on_each_member's_sign": {"agree": 5, "disagree": 0}, "on_each_pair's_order": {"agree": 9, "disagree": 0, "too_close_to_tell": 1}, "mean_difference": 0.388, "mean_absolute_difference_as_percent_of_the_mean_size": 41.2, "mean_absolute_difference_in_changes_between_members_as_percent_of_their_mean_size": 44.0}}}, {"quantity": "the barrier, as the rise from the reactants to the highest of them, the top and the products, in eV", "methods_and_checks": ["Plane-wave PAW DFT. rev-vdW-DF2 made the structures and vibrations, from starts that learned potentials proposed, and r²SCAN+rVV10, optB88-vdW and RPBE are single points on those structures. optB88-vdW is close kin to rev-vdW-DF2, so their agreement shows little, and RPBE has no dispersion, so it binds large fragments too weakly. A star marks what is adsorbed. Each fragment is alone in its cell on a clean face, where a film that grows is crowded and rough. Energies are electronic, with no zero-point energy unless they say so. Against 15 barriers of small molecules on Ru, Rh, Ir and NiAl, derived from measurements (three are those of functionals that match molecular beams, one of them RPBE), the mean absolute error was 0.41 eV (46% of the mean size) in rev-vdW-DF2, 0.50 (55%) in r²SCAN+rVV10, 0.35 (39%) in optB88-vdW and 0.16 (18%) in RPBE. On average rev-vdW-DF2 put the 7 from the gas 0.56 eV (77%) too low, the 5 splittings on the surface 0.29 eV (31%) too low and the 3 recombinations 0.28 eV (22%) too high. In rev-vdW-DF2, 29 differences between them of over 0.2 eV (0.87 on average) were 58% off, and 86% had the right sign. So rev-vdW-DF2 missed our pass mark (0.2 eV and 25%, with differences under 50% off and 85% right in sign). RPBE met it. Trends between faces are barely tested. No measured case had a halogen, a precursor or a large ligand, or was on Mo or a silicide."], "members": [{"member": "Co(0001)", "note": "On the lowest proposed path DFT couldn't converge this step's saddle, so the barrier is only an estimate, which may be too high or too low. Further bonds part past its top. SiH2(CH3)2* is taken as it lands from the gas, with no full bond from its Si to the slab. A form with one may be much lower, and may be the one in which it lands on another face. On PET-MAD the molecule broke as it landed in 88 of 112 tries, so it probably also has a faster way to split than this one.", "r²SCAN+rVV10": 0.06, "RPBE": 0.27}, {"member": "Cu(111)", "note": "On the lowest proposed path DFT couldn't converge this step's saddle, so the barrier is only an estimate, which may be too high or too low.", "rev-vdW-DF2": 1.01, "r²SCAN+rVV10": 1.01, "optB88-vdW": 1.03, "RPBE": 1.14}, {"member": "Ni(111)", "note": "On the lowest proposed path DFT couldn't converge this step's saddle, so the barrier is only an estimate, which may be too high or too low. Further bonds part past its top. SiH2(CH3)2* is taken as it lands from the gas, with no full bond from its Si to the slab. A form with one may be much lower, and may be the one in which it lands on another face. On PET-MAD the molecule broke as it landed in 83 of 112 tries, so it probably also has a faster way to split than this one.", "r²SCAN+rVV10": 0.06, "optB88-vdW": 0.04, "RPBE": 0.16}, {"member": "W(110)", "note": "On PET-MAD the molecule broke as it landed in 34 of 112 tries, so it probably also has a faster way to split than this one.", "rev-vdW-DF2": 0.43, "r²SCAN+rVV10": 0.44, "optB88-vdW": 0.47, "RPBE": 0.46}]}]}